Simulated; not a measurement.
{"formula": "Zr5Ge3O", "space_group": "P6_3/mcm", "property": "relaxed structure and formation energy", "method": {"name": "r²SCAN", "program": "dft", "known_error": "On alloys and other crystals with few anions or none in our tests, it missed measured formation enthalpies by 0.05 eV per atom and volumes by 1.5% on average. Its competing phases and elements may have used one too. Put on one zero, their energies agreed within 0.13 meV per atom in nine of ten, but about one magnetic run in fifty ended in another state."}, "notes": ["A learned potential took the relaxation's first steps, and DFT finished it. No distortion of lower symmetry was looked for, except any that an order of spins or orbitals brings, so the crystal may be unstable against one.", "The hull is built from a list of measured and predicted phases of these elements, in the same method. Most of those were relaxed by a learned potential and then loosely by DFT, which in a few left the potential's cell as it was.", "In our tests the cohesive energies of 22 transition metals missed by 0.4 eV per atom on average, and a compound carries its elements' errors in proportion.", "The states at the Fermi level are averaged over about 0.1 eV.", "A label such as Zr1 counts that element's sites, in the structure's order.", "The formation energy is relative to ω-Zr (lower in r²SCAN than its usual form), diamond Ge and O₂ molecules.", "Our list of phases has no other structure of this formula, so none was compared."], "structure": {"cell": {"a": 8.005, "c": 5.614}, "sites": [["Zr", "4d", "1/3", "2/3", 0], ["Zr", "6g", 0.2414, 0, 0.25], ["Ge", "6g", 0.6002, 0, 0.25], ["O", "2b", 0, 0, 0]], "relaxed_in": "r²SCAN", "before_relaxation": {"source": "a guess, made by putting other elements into a known structure and scaling its cell", "space_group": "P6_3/mcm", "cell": {"a": 8.063, "c": 5.502}, "sites": [["Zr", "4d", "1/3", "2/3", 0], ["Zr", "6g", 0.23, 0, 0.25], ["Ge", "6g", 0.5974, 0, 0.25], ["O", "2b", 0, 0, 0]]}}, "values": {"formation_energy_eV_per_atom": -1.387, "energy_above_hull_meV_per_atom": 0, "cohesive_energy_eV_per_atom": 6.16, "band_gap_eV": 0.0, "states_at_fermi_level_per_eV_per_atom": 0.46, "unenhanced_sommerfeld_coefficient_mJ_per_K2_per_mol_of_atoms": 1.09, "density_g_per_cm3": 7.35, "volume_Å3_per_atom": 17.31, "magnetic_order": "none", "dimensions_of_bonding": 3, "is_polar": false, "nearest_neighbours_Å": {"Zr–O": 2.39, "Zr–Ge": 2.79, "Zr–Zr": 2.81}, "neighbours": {"Zr1": "8 Zr (2 at 2.81 and 6 at 3.41 Å) and 6 Ge at 2.82 Å", "Zr2": "2 O at 2.39 Å (72° apart), 5 Ge (2 at 2.79, 1 at 2.87 and 2 at 3.08 Å) and 10 Zr (2 at 3.35 and 8 at 3.41 Å)", "Ge": "9 Zr at 2.79 to 3.08 Å", "O": "6 Zr at 2.39 Å [OZr₆ octahedron]"}, "shortest_distances_of_other_pairs_Å": {"Ge–Ge": 3.23}, "lowest_mixture_of_other_formulas": [{"formula": "Zr3Ge2", "space_group": "P4/mbm", "share_of_atoms": 0.833, "formation_energy_eV_per_atom": -0.894, "structure_is_by_analogy": true}, {"formula": "ZrO2", "space_group": "P2_1/c", "share_of_atoms": 0.167, "formation_energy_eV_per_atom": -3.742, "structure_is_from": "the Materials Project"}], "energy_above_that_mixture_meV_per_atom": -18}, "notes_on_the_results": {"notes": ["The relaxed crystal is itself among the listed phases, one built by analogy.", "No lower state came from starting with parallel spins."]}, "run_times": {"relaxation_and_ground_state": ["The learned potential PET-MAD, first guess at the structure, which DFT may not use (18 atoms): 11 s on 4 vCPUs (Intel Xeon).", "r²SCAN single point, 3 runs (18 atoms): from 17 s (175 k-points, light settings) to 29 s (324 k-points) on 4 vCPUs (AMD EPYC), summing to 74 s.", "r²SCAN single point, 2 runs (18 atoms, 175 k-points, spin-polarised, light settings): 9 to 11 s each on 16 vCPUs (AMD EPYC).", "r²SCAN relaxation (18 atoms, 175 k-points, 5 steps): 15 s on 16 vCPUs (AMD EPYC).", "r²SCAN single point with band energies (18 atoms, 175 k-points, bands at 78 k-points): 13 s on 16 vCPUs (AMD EPYC).", "Together these used 18 vCPU-minutes."]}}